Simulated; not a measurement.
{"formula": "Zn2TeSe", "space_group": "Cm", "property": "effective masses", "method": {"name": "r²SCAN+rVV10 without spin–orbit coupling or phonons, as the bare bands' conductivity masses, averaged over each edge's carriers at 300 K", "program": "The DFT code and BoltzTraP2 26.3.1", "known_error": "In our tests against HSE06 with spin–orbit coupling, r²SCAN's mean masses were 8% off for the electrons of 12 semiconductors and 13% off for the holes of nine, which were mostly too light."}, "notes": ["A carrier's mass is the harmonic mean over directions.", "The distance to the next band is the least at one k-point, among the states within 0.1 eV of the edge.", "Spin–orbit coupling on its heavy atoms can change the masses markedly.", "The remaining notes are on the crystal's structure and ground state.", "The gap in r²SCAN+rVV10 is typically 20 to 30% too narrow, by our tests.", "With spin–orbit coupling a gap in r²SCAN+rVV10 is usually too narrow, so it needn't be nearer the real one than the gap without."], "structure": {"cell": {"a": 13.736, "b": 4.154, "c": 7.17, "beta": 100.22}, "sites": [["Zn", "2a", 0, 0, 0], ["Zn", "2a", 0.2363, 0, 0.7482], ["Zn", "2a", 0.4827, 0, 0.4668], ["Zn", "2a", 0.7463, 0, 0.2215], ["Te", "2a", 0.4301, 0, 0.8009], ["Te", "2a", 0.6761, 0, 0.54], ["Se", "2a", 0.1819, 0, 0.0543], ["Se", "2a", 0.9276, 0, 0.2906]], "relaxed_in": "r²SCAN+rVV10", "starting_structure": "a calculated one from the Alexandria database"}, "values": {"electron_mass_mₑ": 0.13, "electron_masses_by_direction_mₑ": {"at 33° from the normal to the ab plane": 0.13, "along b": 0.13, "at 33° from a": 0.13}, "electron_density_of_states_mass_mₑ": 0.12, "effective_density_of_conduction_states_at_300_K_per_cm3": 1.1e+18, "conduction_bottom_at": "Γ", "distance_to_the_next_conduction_band_eV": 0.65, "hole_mass_mₑ": 0.4, "hole_masses_by_direction_mₑ": {"along b": 0.17, "at 24° from the normal to the ab plane": 0.69, "at 24° from a": 4.2}, "hole_density_of_states_mass_mₑ": 0.78, "effective_density_of_valence_states_at_300_K_per_cm3": 1.7e+19, "valence_top_at": "Γ", "distance_to_the_next_valence_band_eV": 0.06}, "ground_state": {"method": "r²SCAN+rVV10", "program": "dft", "energy_above_hull_meV_per_atom": 18, "magnetic_order": "none"}, "run_times": {"this_property": ["r²SCAN+rVV10 single point with band energies, 5 runs (8 atoms, 60 k-points): from 7 s (bands at 80 k-points) to 17 s (bands at 320 k-points) on 16 vCPUs (AMD EPYC), summing to 69 s.", "BoltzTraP2, band interpolation and Boltzmann transport (8 atoms, 4 bands, 594 irreducible k-points): 8 s on 4 vCPUs (AMD EPYC).", "Together these used 19 vCPU-minutes."]}}